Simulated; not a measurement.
{"formula": "Sr3Sc2O5Br2", "space_group": "I4/mmm", "property": "spin–orbit splittings at the band edges", "method": {"name": "r²SCAN with spin–orbit coupling", "program": "dft", "known_error": "In our tests on 11 semiconductors with no atom heavier than tellurium, r²SCAN's split-off energies were typically 5% under the measured ones (in Carrier and Wei, arXiv:cond-mat/0403409), while its gaps are usually too narrow, and its spin splittings have had only one test against measurement (Sakano et al., arXiv:1205.3005)."}, "notes": ["The bands, and so the gap, were made self-consistent with spin–orbit coupling, with no atom moved.", "The crystal has an inversion, which with time reversal keeps every level twofold, so no band's spins are split.", "Coordinates of k are in the reciprocal axes of the conventional cell.", "The remaining notes are on the crystal's structure and ground state.", "The gap in r²SCAN+rVV10 is typically 20 to 30% too narrow, by our tests."], "caution": "The crystal's structure or ground state is in some doubt; see the notes after the results.", "values": {"r²SCAN_gap_without_the_coupling_eV": 4.62, "r²SCAN_gap_with_the_coupling_eV": 4.62, "valence_top_at": "near k = (0.5, 0.5, 0.17)", "conduction_bottom_at": "Γ", "valence_spin_splitting_meV": 0, "valence_spin_splitting_coefficient_α_eV_Å": 0, "conduction_spin_splitting_meV": 0, "conduction_spin_splitting_coefficient_α_eV_Å": 0}, "structure": {"cell": {"a": 4.114, "c": 24.707}, "sites": [["Sr", "2a", 0, 0, 0], ["Sr", "4e", 0, 0, 0.1505], ["Sc", "4e", 0, 0, 0.4206], ["O", "2b", 0, 0, 0.5], ["O", "8g", 0, 0.5, 0.0894], ["Br", "4e", 0, 0, 0.2973]], "relaxed_in": "r²SCAN+rVV10", "starting_structure": "a calculated one, made by putting other elements into a structure from the Materials Project or the Crystallography Open Database and relaxing it with the learned potential PET-OMat"}, "ground_state": {"method": "r²SCAN+rVV10", "program": "dft", "energy_above_hull_meV_per_atom": 1, "magnetic_order": "none"}, "notes_on_the_results": {"notes": ["Without the coupling, neither edge is a threefold level that lies clear of the other bands, so no split-off energy is given.", "The remaining notes are on the crystal's structure and ground state.", "The crystal's strongest bonds, judged by their lengths, formed layers before its relaxation, and now form a three-dimensional network."]}, "run_times": {"this_property": ["r²SCAN single point, 2 runs (12 atoms): 5 s (49 k-points) and 10 s (243 k-points) on 4 vCPUs.", "r²SCAN single point with band energies, 2 runs (12 atoms, 49 k-points): 9 s (bands at 45 k-points) and 9 s (bands at 11 k-points) on 4 vCPUs.", "r²SCAN+SOC single point with band energies (12 atoms, 49 k-points, with a search for the band edges over many further k-points): 27 s on 16 vCPUs (Intel Xeon).", "Together these used 9.4 vCPU-minutes."]}}